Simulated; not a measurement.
{"formula": "MoC", "space_group": "P6_3/mmc", "property": "the elastic constants, and the bulk, shear and Young's moduli", "method": {"name": "small strains, starting from the crystal as relaxed in BLYP", "program": "our DFT code", "run_in": "BLYP", "as_run": ["Our DFT code strained the relaxed crystal, in BLYP."], "in_general": "The cell is strained slightly along each independent direction, its atoms are relaxed, and the elastic constants are read from the stresses, in the ground state's own method and magnetic order. The moduli are Hill's means for a dense polycrystal at 0 K. They say how a perfect crystal gives at first, and nothing of when it yields or breaks. Our DFT code, VASP or ABINIT gives the forces and stresses, and our own scripts fit the constants to them. Outside our DFT code they also relax the atoms, and they correct VASP's stress for its cutoff."}, "notes": ["Our DFT code strained the relaxed crystal, in BLYP."], "structure": {"cell": {"a": 3.074, "c": 10.695}, "sites": [["Mo", "4f", "1/3", "2/3", 0.6195], ["C", "2a", 0, 0, 0], ["C", "2c", "1/3", "2/3", 0.25]], "relaxed_in": "BLYP", "starting_structure": "a calculated one from the Materials Project"}, "values": {"bulk_modulus_in_GPa": 300, "shear_modulus_in_GPa": 120, "Young's_modulus_in_GPa": 317}, "notes_on_the_results": {"notes": ["Elastic constants in GPa (atoms relaxed under strains of about 2%, x along a and y in the plane of a and b): C₁₁ = 465, C₁₂ = 141, C₁₃ = 268, C₃₃ = 438, C₄₄ = 118.", "A polycrystal, by Hill's mean: bulk modulus 300 GPa, shear modulus 120 GPa, Young's modulus 317 GPa, Poisson's ratio 0.32."]}, "run_times": {"this_calculation": ["Our DFT code, BLYP relaxation in a fixed cell for the elastic constants, 4 runs (8 atoms, 3,388 k-points): from 16 s (3 steps) to 1.8 min (7 steps) on 16 vCPUs, summing to 3.1 min."]}}